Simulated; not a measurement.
{"formula": "Zr6NiZn2", "space_group": "P-62m", "property": "magnetic moments under pressure", "method": {"name": "r²SCAN, from cells of slightly less and more volume with the shape and atoms relaxed, at 0 K", "program": "dft", "known_error": "In our tests of r²SCAN on three strongly magnetic metals, the net moment's fall with pressure was within 12% of the measured one in two of them, but three times too small in YFe₂, and in 29 crystals whose d ln m/d ln V was 1 or more, another meta-GGA found no magnetic order in half, and typically differed by a factor of two in the rest."}, "caution": "The crystal's structure or ground state is in some doubt; see the notes after the results.", "structure": {"cell": {"a": 7.877, "c": 3.317}, "sites": [["Zr", "3f", 0.403, 0, 0], ["Zr", "3g", 0.7462, 0, 0.5], ["Ni", "1a", 0, 0, 0], ["Zn", "2d", "1/3", "2/3", 0.5]], "relaxed_in": "r²SCAN", "starting_structure": "a calculated one from the Alexandria database"}, "values": {"log_moment_slope_with_log_volume": 3.24, "hydrostatic_bulk_modulus_GPa": 104}, "ground_state": {"method": "r²SCAN", "program": "dft", "energy_above_hull_meV_per_atom": 21, "magnetic_order": "ferromagnetic", "kind_of_order_is_decided_in_this_method": false}, "notes_on_the_results": {"notes": ["With 2% less and more volume (steps of 0.02 in ln V), and the shape and atoms relaxed, in the same magnetic order, the pressure changes by +2.15 and −2.02 GPa, which is a bulk modulus of 104 GPa. Each 1% of volume changes a by 0.30% and c by 0.39%.", "The integral of the spin density's size, which is 0.15 μB per atom, changes by −7.38% when squeezed and by +5.57% when stretched, so d ln m/d ln V is 3.24. The net moment changes by −0.086 and +0.065 μB per formula unit.", "The remaining notes are on the crystal's structure and ground state.", "The magnetic order is undecided, since the lowest states are too close to rank with confidence. DFT often gives a metal weak moments that the real one lacks, so this one's may not be real."]}, "run_times": {"this_property": ["r²SCAN relaxation in a fixed cell, 5 runs (9 atoms, 735 k-points, spin-polarised): from 21 s (1 step) to 62 s (4 steps) on 16 vCPUs (AMD EPYC), summing to 3.2 min."]}}